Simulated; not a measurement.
{"formula": "MnIr5Al6", "space_group": "Cmmm", "property": "electric field gradients and quadrupole couplings", "method": {"name": "r²SCAN", "program": "dft", "known_error": "These runs use the DFT code's usual PAW data, as the ground state did."}, "notes": ["The gradients are for atoms at rest. Vzz is the tensor's principal value of largest size. A coupling is the size of eQVzz/h, for the isotope's tabulated quadrupole moment Q (Stone, IAEA, INDC(NDS)-0833, 2021). A site's number counts its element's sites in the structure's order.", "Spin–orbit coupling is left out, which can move the gradients at and beside Ir. In our tests it moved some heavy elements' by next to nothing, and Bi's in Bi₂Se₃ by over half.", "The gradients are those of the magnetic state, whose order, uneven filling of the orbitals or slight distortion can give a site a gradient or an asymmetry that the structure's symmetry forbids. Where it makes a site's atoms differ, the largest is given. An NQR line leaves out the hyperfine field of that order, which would split it.", "The remaining notes are on the crystal's structure and ground state.", "r²SCAN can give a metal moments that are too large, or that the real one lacks, and can choose the wrong order."], "caution": "Some of these results are doubtful; see the notes after them.", "structure": {"cell": {"a": 4.241, "b": 12.605, "c": 5.941}, "sites": [["Mn", "2a", 0, 0, 0], ["Ir", "2d", 0, 0, 0.5], ["Ir", "4i", 0, 0.3348, 0], ["Ir", "4j", 0, 0.3318, 0.5], ["Al", "4l", 0, 0.5, 0.2468], ["Al", "8n", 0, 0.1639, 0.2447]], "relaxed_in": "r²SCAN", "starting_structure": "a calculated one from the Alexandria database"}, "values": {"sites": {"Mn": {"Vzz_1e21_V_per_m2": -5.19, "asymmetry": 0.48, "isotope": "55Mn", "quadrupole_coupling_size_MHz": 41.4, "highest_NQR_line_MHz": 11.9}, "Ir1": {"Vzz_1e21_V_per_m2": -13.4, "asymmetry": 0.17, "Vzz_axis": "along c", "isotope": "191Ir", "quadrupole_coupling_size_MHz": 264, "highest_NQR_line_MHz": 133}, "Ir2": {"Vzz_1e21_V_per_m2": 5.94, "asymmetry": 0.48, "Vzz_axis": "along c", "isotope": "191Ir", "quadrupole_coupling_size_MHz": 117, "highest_NQR_line_MHz": 60.9}, "Ir3": {"Vzz_1e21_V_per_m2": -0.86, "asymmetry": 0.25, "Vzz_axis": "along c", "isotope": "191Ir", "quadrupole_coupling_size_MHz": 17.0, "highest_NQR_line_MHz": 8.57}, "Al1": {"Vzz_1e21_V_per_m2": -0.55, "asymmetry": 0.23, "isotope": "27Al", "quadrupole_coupling_size_MHz": 1.94, "highest_NQR_line_MHz": 0.575}, "Al2": {"Vzz_1e21_V_per_m2": 0.12, "asymmetry": 0.58, "isotope": "27Al", "quadrupole_coupling_size_MHz": 0.438, "highest_NQR_line_MHz": 0.124}}}, "ground_state": {"method": "r²SCAN", "program": "dft", "energy_above_hull_meV_per_atom": 41, "magnetic_order": "antiferromagnetic"}, "notes_on_the_results": {"notes": ["At Ir2, a coarser mesh of k-points changes the gradient by 5%.", "At Ir3, a coarser mesh of k-points changes the gradient by 19%.", "By Löwdin's projections in the DFT code, Ir1's d orbitals hold 8.19 electrons, and dxy + dx²−y² − (dxz + dyz)/2 − dz² is −0.01, with z along the axis of Vzz; Ir2's d orbitals hold 8.20 electrons, and dxy + dx²−y² − (dxz + dyz)/2 − dz² is +0.03, with z along the axis of Vzz; Ir3's d orbitals hold 8.19 electrons, and dxy + dx²−y² − (dxz + dyz)/2 − dz² is 0.00, with z along the axis of Vzz. These counts move charge from anions to cations, so they compare only between sites with like neighbours, and to about 0.03 electron. A positive imbalance makes Vzz more positive, but uneven p orbitals, which aren't counted, often outweigh it.", "The gradient at Ir1, Ir2 and Ir3 is less sure than the known error says.", "At Mn, Al1 and Al2, a coarser mesh of k-points may change the gradient by up to a quarter, or by 0.04 × 10²¹ V/m² where it is small."]}, "run_times": {"this_property": ["r²SCAN single point with electric field gradients (24 atoms, 640 k-points, spin-polarised): 4.0 min on 16 vCPUs (Intel Xeon).", "r²SCAN single point with electric field gradients on a coarser k-mesh as a check (24 atoms, 288 k-points, spin-polarised): 1.7 min on 16 vCPUs (Intel Xeon).", "r²SCAN single point (24 atoms, 288 k-points, spin-polarised): 50 s on 16 vCPUs (AMD EPYC).", "Together these used 1.7 vCPU-hours."]}}